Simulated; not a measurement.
{"formula": "BaSn3S6", "space_group": "P2_1/m", "property": "refractive index and optical absorption", "method": {"name": "r²SCAN+rVV10 by independent particles, moved to HSE06's gap, without excitons, local fields, phonons or spin–orbit coupling", "program": "dft", "known_error": "In our tests on 54 crystals with direct gaps over 1.2 eV, it missed the refractive index measured below the gap by 3% on average, while Abbe numbers were about a quarter too high, and absorption near the edge was often only half the measured."}, "notes": ["The onsets share the error of HSE06's gap. In our tests on 150 semiconductors to which it gave 1 to 4 eV, HSE06 missed the measured gap by 0.3 eV on average, and was up to about 1 eV too narrow in ionic ones.", "Coordinates of k are in the reciprocal axes of the conventional cell."], "caution": "Some of these results are doubtful; see the notes after them.", "values": {"refractive_index_at_long_wavelengths": 3.01, "electronic_permittivity": 9.08, "refractive_index_at_589_nm": 2.81, "refractive_index_at_589_nm_by_polarisation": {"along b": 2.43, "nearly perpendicular to the bc plane": 2.7, "at 7° from c": 3.28}, "birefringence_at_long_wavelengths": 0.293, "birefringence_at_589_nm": 0.849, "abbe_number": null, "onset_of_direct_absorption_at_1_per_μm_eV": 1.44, "onset_above_band_gap_eV": 0.3, "onset_of_direct_absorption_at_10_per_μm_eV": 1.57, "direct_absorption_at_589_nm_per_μm": 10, "efficiency_of_an_ideal_solar_cell_0.5_μm_thick_by_direct_absorption_percent": 23.9}, "structure": {"cell": {"a": 11.617, "b": 3.894, "c": 11.729, "beta": 112.77}, "sites": [["Ba", "2e", 0.1353, 0.25, 0.3906], ["Sn", "2e", 0.2324, 0.25, 0.7704], ["Sn", "2e", 0.471, 0.25, 0.3415], ["Sn", "2e", 0.8558, 0.25, 0.9909], ["S", "2e", 0.0384, 0.25, 0.8111], ["S", "2e", 0.2573, 0.25, 0.1775], ["S", "2e", 0.4464, 0.25, 0.7447], ["S", "2e", 0.6306, 0.25, 0.5591], ["S", "2e", 0.6751, 0.25, 0.0732], ["S", "2e", 0.8547, 0.25, 0.3921]], "relaxed_in": "r²SCAN+rVV10", "starting_structure": "a calculated one from the Alexandria database"}, "ground_state": {"method": "r²SCAN+rVV10", "program": "dft", "energy_above_hull_meV_per_atom": 64, "magnetic_order": "none"}, "notes_on_the_results": {"notes": ["Every transition is moved up by 0.40 eV, which makes the least direct gap 1.44 eV, as in HSE06. The band gap in HSE06 is 1.14 eV, and without phonons nothing is absorbed between the two.", "The transition across r²SCAN+rVV10's least direct gap, at a point near k = (0.11, 0.35, 0.22), is weak: its Kane energy 2|p|²/m is 0.41 eV, as a mean over polarisations. The first transition at that point whose mean Kane energy is 1 eV or more lies 2.37 eV higher.", "The polarisations' onsets lie close together: their spread, from where one reaches 1 per μm to where all do, is 0.08 eV.", "Up to 8 eV, the mean ε₂, smoothed by 0.1 eV, has peaks of 7.5 at 1.8 eV and 11 at 5.6 eV.", "Light of 589 nm lies above the direct gap, so the index there is the real part of a complex one, which we haven't tested and which can change fast with the wavelength. The mean index rises by 0.0285 from 656 to 486 nm, for an Abbe number of 63.9, which doesn't count, since the crystal absorbs at or near those wavelengths.", "Sunlight (AM1.5G) offers 42.9 mA/cm² above the band gap of 1.14 eV, of which a film 500 nm thick on a mirror, with no reflection at its front, absorbs 31.0 by direct transitions. With only the radiative loss of a perfect absorber with that gap, a film's efficiency would be 23.9%. With so indirect a gap a real film also absorbs with a phonon's help, as silicon does, and could be far more efficient.", "The remaining notes are on the crystal's structure and ground state.", "At its size, the gap in r²SCAN+rVV10 is typically 20 to 40% too narrow, by our tests, and can be under half the real one."]}, "run_times": {"this_property": ["HSE06 single point with band energies (20 atoms, 48 k-points, bands at 9 k-points): 56 s on 32 vCPUs (AMD EPYC).", "r²SCAN+rVV10 single point with independent-particle optics (20 atoms, 81 k-points, 188 bands, k·p interpolation between the k-points): 45 s on 16 vCPUs (AMD EPYC).", "r²SCAN+rVV10 single point with independent-particle optics (20 atoms, 81 k-points, 1 k-point for the optics, 40 empty bands): 22 s on 16 vCPUs (AMD EPYC).", "Together these used 48 vCPU-minutes."]}}